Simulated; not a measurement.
{"formula": "La4Ni2Au5", "space_group": "P2/m", "property": "orbital make-up of the electronic states", "method": {"name": "r²SCAN, with Löwdin's projections of the states", "program": "our DFT code", "known_error": "In our tests on 61 crystals, our DFT code and VASP agreed within 0.05 eV on a centre and 1 point on a share nine times in ten, but another choice of orbitals often changes a share by 10 to 60% of itself, and typically moves a centre by 0.1 eV, or by 0.3 for an early metal's d and 0.7 for a metal's p."}, "notes": ["Our DFT code projects the states on free atoms' orbitals, made orthogonal by Löwdin's method, and our own script averages over energy, so counts and shares are approximate.", "A shell's centre is the mean energy of the middle 80% of its filled states, over all its element's atoms, and its marks are the means around their 10% and 90% points. Its count includes its share of the bonds, so a formally empty shell has one too.", "Energies are from the Fermi level, and states are counted down to −12 eV, or −17 for La 5d. A shell may have gaps between its marks, so its centre is a mean and needn't be a level. Weight in a distant band can pull a mark far out, and the centre too.", "Densities of states are of both spins, and are converged to about 5%, except beside narrow peaks and in dips. Those at the Fermi level are averaged over about 0.1 eV, so beside a steep edge they take in its tail.", "The rest of the states lies in shells that aren't named, such as most elements' outer s, or in no orbital, as between the atoms. Most metals' empty p shells aren't projected on, so their neighbours' counts and shares take in part of that weight.", "The d shell of La is wide enough to take in part of the neighbours' states, so its weight in the filled states and at the Fermi level can be too high.", "The f shell of La is empty in the free atom, so its count is mixed in from other states, and its weight in the filled states and at the Fermi level depends much on the projection.", "These states are calculated without spin–orbit coupling, which would split Au 5d."], "structure": {"cell": {"a": 7.307, "b": 3.98, "c": 8.939, "beta": 90.41}, "sites": [["La", "2m", 0.2565, 0, 0.61], ["La", "2m", 0.2871, 0, 0.1461], ["Ni", "2n", 0.4494, 0.5, 0.3746], ["Au", "1b", 0, 0.5, 0], ["Au", "2n", 0.0884, 0.5, 0.3575], ["Au", "2n", 0.3607, 0.5, 0.8732]], "relaxed_in": "r²SCAN", "starting_structure": "a calculated one from the Alexandria database"}, "values": {"filled_shells": {"La 5d": {"electrons_per_atom": 2.2, "centre_eV": -2.7, "lower_mark_eV": -5.6, "upper_mark_eV": -0.3}, "La 4f": {"electrons_per_atom": 0.2, "centre_eV": -2.35, "lower_mark_eV": -5.3, "upper_mark_eV": -0.2}, "Ni 3d": {"electrons_per_atom": 8.9, "centre_eV": -1.69, "lower_mark_eV": -2.6, "upper_mark_eV": -0.9}, "Au 5d": {"electrons_per_atom": 9.6, "centre_eV": -4.94, "lower_mark_eV": -5.8, "upper_mark_eV": -3.8}}, "states_at_the_fermi_level_per_eV_per_atom": 0.71, "mean_states_per_eV_per_atom_in_ranges_from_the_fermi_level": {"−1.5 to 0 eV": 0.76, "−0.3 to 0 eV": 0.61, "0 to 0.3 eV": 0.74, "0 to 1.5 eV": 0.9}, "shares_at_the_fermi_level_percent": {"La 5d": 52, "Ni 3d": 13, "La 4f": 5, "Au 5d": 4, "the rest": 25}, "states_at_the_fermi_level_per_eV_per_atom_of_its_element": {"La 5d": 1.03, "La 4f": 0.11, "Ni 3d": 0.5, "Au 5d": 0.065}}, "ground_state": {"method": "r²SCAN", "program": "our DFT code", "energy_above_hull_meV_per_atom": 53, "magnetic_order": "none"}, "notes_on_the_results": {"notes": ["Within 1.5 eV of the Fermi level the density of states, per eV and atom and averaged over about 0.1 eV, is highest (1.40) at −1.20 eV. It stays above half of that from −2.43 to −0.88 eV, which reaches beyond those 1.5 eV. Within 1.5 eV of the Fermi level it is lowest (0.42) at −0.70 eV."]}, "run_times": {"this_property": ["Our DFT code, r²SCAN single point with density of states (11 atoms, 180 k-points, 1,224-point k-mesh for the density of states): 61 s on 16 vCPUs (AMD EPYC)."]}}